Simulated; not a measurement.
{"formula": "Ag3ZrTe4", "space_group": "P-43m", "property": "relaxed structure and formation energy", "method": {"name": "r²SCAN+rVV10", "program": "dft", "known_error": "On compounds with a large volume per atom in our tests, it missed measured formation enthalpies by 0.06 eV per atom and volumes by 1.7% on average. Its competing phases and elements may have used one too. Put on one zero, their energies agreed within 0.13 meV per atom in nine of ten, but about one magnetic run in fifty ended in another state."}, "notes": ["A learned potential took the relaxation's first steps, and DFT finished it. No distortion of lower symmetry was looked for, except any that an order of spins or orbitals brings, so the crystal may be unstable against one.", "The values with spin–orbit coupling rest on a further run, with no atom moved. All the others leave it out.", "The hull is built from a list of measured and predicted phases of these elements, in the same method. Most of those were relaxed by a learned potential and then loosely by DFT, which in a few left the potential's cell as it was.", "In our tests the cohesive energies of 22 transition metals missed by 0.4 eV per atom on average, and a compound carries its elements' errors in proportion.", "The states at the Fermi level are averaged over about 0.1 eV.", "The formation energy is relative to fcc Ag, ω-Zr (lower in r²SCAN+rVV10 than its usual form) and trigonal Te.", "Our list of phases has no other structure of this formula, so none was compared."], "caution": "Some of these results are doubtful; see the notes after them.", "structure": {"cell": {"a": 6.327}, "sites": [["Ag", "3c", 0, 0.5, 0.5], ["Zr", "1b", 0.5, 0.5, 0.5], ["Te", "4e", 0.2435, 0.2435, 0.2435]], "relaxed_in": "r²SCAN+rVV10", "before_relaxation": {"source": "a calculated one from the Alexandria database", "space_group": "P-43m", "cell": {"a": 6.506}, "sites": [["Ag", "3c", 0, 0.5, 0.5], ["Zr", "1b", 0.5, 0.5, 0.5], ["Te", "4e", 0.2513, 0.2513, 0.2513]]}}, "values": {"formation_energy_eV_per_atom": -0.357, "energy_above_hull_meV_per_atom": 95, "cohesive_energy_eV_per_atom": 3.54, "band_gap_eV": 0.0, "states_at_fermi_level_per_eV_per_atom": 1.0, "unenhanced_sommerfeld_coefficient_mJ_per_K2_per_mol_of_atoms": 2.36, "density_g_per_cm3": 6.07, "volume_Å3_per_atom": 31.66, "magnetic_order": "none", "formation_energy_with_spin_orbit_eV_per_atom": -0.358, "band_gap_with_spin_orbit_eV": 0.0, "states_at_fermi_level_with_spin_orbit_per_eV_per_atom": 0.85, "dimensions_of_bonding": 3, "is_polar": false, "nearest_neighbours_Å": {"Ag–Te": 2.76, "Zr–Te": 2.81}, "neighbours": {"Ag": "4 Te at 2.76 Å and 2 Zr at 3.16 Å [AgTe₄ tetrahedron]", "Zr": "4 Te at 2.81 Å and 6 Ag at 3.16 Å [ZrTe₄ tetrahedron]", "Te": "3 Ag at 2.76 Å and 1 Zr at 2.81 Å"}, "lowest_mixture_of_other_formulas": [{"formula": "Ag2Te", "space_group": "P2_1/c", "share_of_atoms": 0.562, "formation_energy_eV_per_atom": -0.081, "structure_is_from": "the Materials Project"}, {"formula": "ZrTe3", "space_group": "P2_1/m", "share_of_atoms": 0.25, "formation_energy_eV_per_atom": -0.831, "structure_is_from": "the Materials Project"}, {"formula": "ZrTe2", "space_group": "P-3m1", "share_of_atoms": 0.188, "formation_energy_eV_per_atom": -1.057, "structure_is_from": "the Materials Project"}], "energy_above_that_mixture_meV_per_atom": 95}, "notes_on_the_results": {"notes": ["Through its 4 Te, Ag shares edges with 2 Zr, and corners with 8 Ag (Ag–Te–Ag 108°). Through its 4 Te, Zr shares edges with 6 Ag.", "The relaxed crystal is itself among the listed phases, one from Alexandria.", "No lower state came from starting with parallel or opposed spins.", "Spin–orbit coupling's change in the states at the Fermi level is so large that it may come from a sharp peak in the density of states, and is then unreliable."]}, "run_times": {"relaxation_and_ground_state": ["The learned potential PET-MAD, first guess at the structure, which DFT may not use (8 atoms): 12 s on 4 vCPUs (Intel Xeon).", "r²SCAN+rVV10 single point, 9 runs: from 8 s (8 atoms, 128 k-points, spin-polarised, light settings) to 50 s (16 atoms, 64 k-points, spin-polarised, light settings) on 4 vCPUs, summing to 3.1 min.", "r²SCAN+rVV10 relaxation (8 atoms, 128 k-points, 5 steps): 33 s on 4 vCPUs (Intel Xeon Platinum 8488C).", "r²SCAN+rVV10 single point with band energies (8 atoms, 256 k-points, bands at 44 k-points): 39 s on 4 vCPUs (Intel Xeon Platinum 8124M).", "r²SCAN+rVV10 single point with density of states (8 atoms, 5×5×5 k-mesh, 10×10×10 k-mesh for the density of states): 12 s on 4 vCPUs (Intel Xeon 6975P-C).", "r²SCAN+rVV10+SOC single point with density of states (8 atoms, 5×5×5 k-mesh, 10×10×10 k-mesh for the density of states): 40 s on 4 vCPUs (AMD EPYC 9R45).", "Together these used 21 vCPU-minutes."]}}